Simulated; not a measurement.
{"guest": "Zn", "face": "NiAl(110)", "about": "Zn in place of Ni, from the face inwards. That bears on whether it gathers at the face of a growing film of NiAl, or is buried in it. The face was cut from the crystal with a = 2.88 Å, with Al and Ni outermost.", "method": "Plane-wave PAW DFT in VASP 6.6.1, with its usual datasets at 450 eV. rev-vdW-DF2 made the structures, from the proposals of the learned potential PET-MAD. RPBE, BEEF-vdW and r²SCAN+rVV10 are single points on those, with all lengths scaled to each one's own lattice. The face is an ideal one, in a small cell with no other defect, and energies are electronic unless they say otherwise. The slab is Al36Ni36, 10.3 Å thick with its lowest 24 atoms held, in a cell of 0.70 nm² by 23.7 Å. Its k-mesh is 3×3 for structures and 4×4 shifted for energies, which are extrapolated from a Gaussian smearing of 0.2 eV, and have a dipole correction. The slab's runs have no spin, and each state was tested for a magnet from one start in rev-vdW-DF2. Against rev-vdW-DF2's, lengths are +1.3% in RPBE, +0.7% in BEEF-vdW, -0.7% in r²SCAN+rVV10. The guest is counted from solid Zn, and the atom that it replaces from ferromagnetic solid Ni, which needn't be in equilibrium with this compound.", "search": "One Ni atom was replaced in each of 3 of its planes. At each site, PET-MAD relaxed 32 starts up to 1.5 Å off the site, and DFT the lowest one or two that stayed within 2.4 Å of it and left the other atoms on theirs. Any structure in which whole planes of the film had slid was set aside, even if lower, since these values are for the unfaulted film. The guest may be lower between the atoms, on top of the face, or where a neighbour has filled the site, none of which is sought here, and nor is any barrier.", "known_errors": ["Our check against measurements, mostly quoted ones, had only lone atoms in pure metals, with no halogen and only two on a lattice site. It added the interstitials' zero-point energies. For the deepest H's energy against the enthalpy of solution in the bulk, in 14 cases (H), rev-vdW-DF2 was off by a mean 0.11 eV (24% of their mean size), and by 21% in the changes between them, which met our mark. The first figure is 42% in RPBE, 52% in BEEF-vdW and 23% in r²SCAN+rVV10. For the face's state against the deepest, beside the enthalpy of segregation, in 15 cases (C, S, Si and H), rev-vdW-DF2 was off by a mean 0.29 eV (23% of their mean size), and by 56% in the changes between them, which missed our mark. The first figure is 25% in RPBE, 25% in BEEF-vdW and 30% in r²SCAN+rVV10. Those on a lattice site were off by 0.70 eV (50%) and 0.75 eV (79%), against measurements that we had marked beforehand as weak.", "In random samples, the differences between a case's states and tops moved by a mean 0.01 eV (1% of their mean size) and at most 0.10 eV, in 174 cases, with two more k-points each way in rev-vdW-DF2. Lone atoms' formation energies then moved by a mean 0.01 eV (1% of their mean size) and at most 0.14 eV, in 171 cases. The Bader charges' grid wasn't tested.", "Our DFT code, a second code with its own datasets, differed on the energies between states and tops by a mean 0.02 eV (1% of their mean size) and at most 0.14 eV, in 122 cases, and in r²SCAN+rVV10 by a mean 0.02 eV (1% of their mean size) and at most 0.15 eV, in 122 cases. It didn't repeat the formation energies.", "On lattice sites, a larger slab moved those differences in rev-vdW-DF2 by a mean 0.11 eV (13% of their mean size) and at most 0.53 eV, in 18 cases, and the formation energies by a mean 0.09 eV (5% of their mean size) and at most 0.59 eV, in 20 cases.", "Between the atoms, a larger slab moved those differences in rev-vdW-DF2 by a mean 0.08 eV (4% of their mean size) and at most 0.37 eV, in 9 cases, and the formation energies by a mean 0.05 eV (4% of their mean size) and at most 0.20 eV, in 9 cases.", "With three times the starts, on the same potential, 1 of 119 states and 1 of 15 tops were new or over 0.05 eV lower."], "sites": [{"site_under_the_outermost_atoms_Å": 0.2, "the_guest_lies": "in the site", "formation_energy_eV": {"rev-vdW-DF2": 0.42, "RPBE": 0.41, "BEEF-vdW": 0.43, "r²SCAN+rVV10": 0.41, "range": "0.02 eV, 5% of their mean size", "signs": "agree"}, "energy_over_that_at_4.2_Å_eV": {"rev-vdW-DF2": -1.11, "RPBE": -1.09, "BEEF-vdW": -1.12, "r²SCAN+rVV10": -1.08, "range": "0.04 eV, 4% of their mean size", "signs": "agree"}, "in_rev-vdW-DF2": {"move_off_the_site_Å": 0.7, "height_over_the_clean_face's_outermost_atoms_Å": 0.5, "nearest_neighbours_Å": {"Al": [2.62, 2.62, 2.63, 2.63, 2.96, 2.96], "Ni": [2.87, 2.88]}, "bader_charge_e": -0.5, "largest_move_of_a_film_atom_Å": 0.09, "it_and_its_neighbours_Å": "Zn 0.00 0.00 0.50; Al 1.50 2.08 -0.01; Al -1.49 -2.08 -0.01; Al -2.49 0.67 -0.02; Al 2.49 -0.67 -0.02; Ni -0.94 2.64 -0.15; Ni 0.94 -2.64 -0.15; Al -0.47 1.33 -2.10; Al 0.47 -1.33 -2.10"}}, {"site_under_the_outermost_atoms_Å": 2.1, "the_guest_lies": "in the site", "formation_energy_eV": {"rev-vdW-DF2": 1.27, "RPBE": 1.27, "BEEF-vdW": 1.32, "r²SCAN+rVV10": 1.25, "range": "0.07 eV, 5% of their mean size", "signs": "agree"}, "energy_over_that_at_4.2_Å_eV": {"rev-vdW-DF2": -0.26, "RPBE": -0.22, "BEEF-vdW": -0.24, "r²SCAN+rVV10": -0.24, "range": "0.04 eV, 17% of their mean size", "signs": "agree"}, "in_rev-vdW-DF2": {"move_off_the_site_Å": 0.14, "height_over_the_clean_face's_outermost_atoms_Å": -2.0, "nearest_neighbours_Å": {"Al": [2.56, 2.56, 2.57, 2.57, 2.64, 2.64, 2.65, 2.65], "Ni": [2.7, 2.7, 2.87, 2.87, 2.96, 2.96]}, "bader_charge_e": -0.76, "largest_move_of_a_film_atom_Å": 0.2, "it_and_its_neighbours_Å": "Zn 0.00 0.00 -2.00; Al -1.47 -2.09 -2.12; Al 1.46 2.09 -2.12; Al 2.47 -0.70 -2.11; Al -2.47 0.70 -2.11; Al 0.49 -1.38 -4.19; Al -0.49 1.38 -4.19; Al 0.50 -1.41 0.19; Al -0.50 1.41 0.19; Ni 1.89 0.67 -0.19; Ni -1.89 -0.67 -0.19; Ni 0.96 -2.70 -2.13; Ni -0.96 2.70 -2.13; Ni -1.92 -0.68 -4.15; Ni 1.92 0.68 -4.15"}}, {"site_under_the_outermost_atoms_Å": 4.2, "the_guest_lies": "in the site", "formation_energy_eV": {"rev-vdW-DF2": 1.53, "RPBE": 1.49, "BEEF-vdW": 1.55, "r²SCAN+rVV10": 1.49, "range": "0.06 eV, 4% of their mean size", "signs": "agree"}, "in_rev-vdW-DF2": {"move_off_the_site_Å": 0.04, "height_over_the_clean_face's_outermost_atoms_Å": -4.11, "nearest_neighbours_Å": {"Al": [2.56, 2.56, 2.57, 2.57, 2.57, 2.57, 2.58, 2.58], "Ni": [2.81, 2.81, 2.87, 2.87, 2.9, 2.9]}, "bader_charge_e": -0.94, "largest_move_of_a_film_atom_Å": 0.12, "it_and_its_neighbours_Å": "Zn 0.00 0.00 -4.11; Al -1.46 -2.10 -4.15; Al 1.46 2.10 -4.15; Al 2.47 -0.70 -4.15; Al -2.47 0.70 -4.15; Al 0.50 -1.41 -2.02; Al -0.50 1.41 -2.02; Al 0.50 -1.39 -6.23; Al -0.50 1.39 -6.23; Ni -1.90 -0.67 -2.15; Ni 1.90 0.67 -2.15; Ni 0.96 -2.70 -4.13; Ni -0.96 2.70 -4.13; Ni -1.91 -0.68 -6.19; Ni 1.91 0.68 -6.19"}}], "run_times": ["rev-vdW-DF2 single points on a crystal at several volumes in VASP, 3 runs (1 to 2 atoms): 356 to 471 s each on 16 vCPUs (AMD EPYC).", "RPBE single points on a crystal at several volumes in VASP, 3 runs (1 to 2 atoms): 28 to 47 s each on 16 vCPUs (AMD EPYC).", "BEEF-vdW single points on a crystal at several volumes in VASP, 3 runs (1 to 2 atoms): 263 to 385 s each on 16 vCPUs (AMD EPYC, Intel Xeon).", "r²SCAN+rVV10 single points on a crystal at several volumes in VASP, 3 runs (1 to 2 atoms): 86 to 166 s each on 16 vCPUs (AMD EPYC).", "a search with the learned potential PET-MAD, 4 runs (72 atoms): 31 to 58 s each on 16 vCPUs (AMD EPYC, Intel Xeon).", "rev-vdW-DF2 relaxation of a slab in VASP, with the learned potential PET-MAD choosing the steps, 5 runs (72 atoms): 623 to 859 s each on 16 vCPUs (AMD EPYC, Intel Xeon).", "rev-vdW-DF2 single point on a slab in VASP, with Bader's charges by critic2, 4 runs (72 atoms): 446 to 622 s each on 16 vCPUs (AMD EPYC, Intel Xeon).", "RPBE, BEEF-vdW and r²SCAN+rVV10 single points on a slab in VASP, 4 runs (72 atoms): 2,167 to 3,976 s each on 16 vCPUs (AMD EPYC, Intel Xeon).", "rev-vdW-DF2 test for spin in VASP, 4 runs (72 atoms): 1,259 to 2,258 s each on 16 vCPUs (AMD EPYC, Intel Xeon)."]}